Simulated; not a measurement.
{"formula": "MnFeCo2P2", "space_group": "Pmc2_1", "property": "Bader charges", "method": {"name": "r²SCAN, with Bader's analysis of the density", "program": "our DFT code", "known_error": "In our tests on over 100 crystals, our DFT code's and VASP's mean charges of an element differed by 0.01 e in the median, and by about 0.3 e at most, in perchlorates, where our DFT code's match a calculation with all the electrons."}, "notes": ["Sites are numbered by element in the order of the structure's list, and are given only where an element's atoms differ by 0.05 e or more.", "A Bader charge is not an oxidation state: in a salt it's usually smaller, and in an alloy it also counts how the atoms share the space.", "Our own script averages the atoms' charges, and gives any maximum of the density on a bond between two like atoms of a non-metal or metalloid to those atoms.", "Electrons between the atoms, as in an electride, count as an atom's unless the density has a maximum there.", "The remaining notes are on the crystal's structure and ground state.", "r²SCAN puts the magnetic metals Cr, Fe and Co too low in energy beside many of their compounds, so one that has been made can seem unstable, most of all where that element is among its competing phases.", "r²SCAN can give a metal moments that are too large, or that the real one lacks, and can choose the wrong order."], "structure": {"cell": {"a": 3.464, "b": 6.467, "c": 5.925}, "sites": [["Mn", "2a", 0, 0.0855, 0], ["Fe", "2b", 0.5, 0.1905, 0.33], ["Co", "2a", 0, 0.3165, 0.6189], ["Co", "2b", 0.5, 0.4104, 0.9386], ["P", "2a", 0, 0.3815, 0.2536], ["P", "2b", 0.5, 0.1269, 0.7033]], "relaxed_in": "r²SCAN", "starting_structure": "a calculated one, made by putting other elements into a structure from the Materials Project or the Crystallography Open Database and relaxing it with the learned potential PET-OMat"}, "values": {"mean_charges_e": {"Mn": 0.88, "Fe": 0.14, "Co": 0.19, "P": -0.7}, "charges_of_unlike_sites_e": {"Co1": 0.01, "Co2": 0.38, "P1": -0.62, "P2": -0.79}, "mean_basin_volumes_Å3": {"Mn": 9.7, "Fe": 9.9, "Co": 10.1, "P": 13.3}}, "ground_state": {"method": "r²SCAN", "program": "our DFT code", "energy_above_hull_meV_per_atom": 53, "magnetic_order": "ferromagnetic"}, "notes_on_the_results": {"notes": ["The remaining notes are on the crystal's structure and ground state.", "Another structure of this formula, one from our own calculations in space group P2_1/m, lies 53 meV per atom below the crystal."]}, "run_times": {"this_property": ["Our DFT code, r²SCAN single point with Bader charges (12 atoms, 660 k-points, spin-polarised): 78 s on 16 vCPUs (AMD EPYC)."]}}